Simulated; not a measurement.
{"formula": "Sr3Al2Si2", "space_group": "Immm", "property": "pair of antisites", "of": {"defect": "Al and Si on each other's sites", "charge": 0}, "method": {"name": "r²SCAN supercell, relaxed in a fixed cell", "program": "dft", "known_error": "It wasn't checked against measurement; in our tests larger cells changed it by up to 0.52 eV, and may change it by more where the two atoms aren't neighbours or leave their sites."}, "notes": ["Two nearby atoms of unlike elements, from among Al, Si and Sr, were exchanged in a supercell of 56 atoms that repeats every 9.7 Å, and all atoms were relaxed in the fixed cell.", "An element's sites are numbered in the order in which the structure lists them."], "values": {"energy_to_exchange_two_nearby_atoms_eV": 0.45}, "structure": {"cell": {"a": 4.206, "b": 4.85, "c": 19.185}, "sites": [["Sr", "2a", 0, 0, 0], ["Sr", "4j", 0.5, 0, 0.1848], ["Al", "4i", 0, 0, 0.4331], ["Si", "4j", 0.5, 0, 0.3612]], "relaxed_in": "r²SCAN", "starting_structure": "a measured one from the Crystallography Open Database"}, "ground_state": {"method": "r²SCAN", "program": "dft", "energy_above_hull_meV_per_atom": 0, "magnetic_order": "none"}, "notes_on_the_results": {"notes": ["The cheapest pair that stays exchanged is Al–Si (2.52 Å), whose exchange takes 0.45 eV.", "The mean distance to the atoms that were nearest to each site goes from 2.53 to 2.48 Å with Si on Al's site (2 Al and 1 Si) and from 2.52 to 2.55 Å with Al on Si's site (1 Si and 1 Al).", "A learned potential (PET-OMat) gave DFT its first guesses, and found no other low minimum by pushing the atoms around this pair, leaving aside any in which it goes back. Also relaxed: Si–Sr1 (5.54 Å) from a pushed guess, 4.20 eV higher; Si–Sr1 (5.54 Å) from its first guess, 5.35 eV higher. Part of that comparison is only on the relaxation's coarser k-points. Si–Sr2 (3.33 Å), Al–Sr1 (3.46 Å), Si–Sr1 (3.60 Å), another Al–Sr1 (3.46 Å) and a third Al–Sr1 (3.46 Å) don't count, since on relaxing one of the two atoms goes back to its own site. Further pairs were relaxed only with that potential, which puts Al–Sr2 (3.32 Å) and Si–Sr2 (3.38 Å) higher, though it can misrank them."]}, "run_times": {"this_property": ["The learned potential PET-OMat, relaxations of a supercell with an antisite pair, 2 runs (56 atoms): 36 s (6 defect positions) and 41 s (3 defect positions) on 16 vCPUs (Intel Xeon).", "r²SCAN relaxation in a fixed cell, 10 runs (56 atoms, 16 k-points): from 33 s (4 steps) to 2.8 min (26 steps) on 16 vCPUs (AMD EPYC), summing to 14 min.", "r²SCAN single point, 3 runs: from 20 s (7 atoms, 864 k-points) to 2.6 min (56 atoms, 108 k-points) on 16 vCPUs (AMD EPYC), summing to 4.0 min.", "r²SCAN single point (7 atoms, 128 k-points): 12 s on 4 vCPUs (AMD EPYC).", "Together these used 5.2 vCPU-hours.", "Its runs, timed or not, include those on the perfect crystal."]}}